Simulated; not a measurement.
{"formula": "PrCo2As2", "space_group": "I4/mmm", "property": "magnetic moments under pressure", "method": {"name": "r²SCAN, from cells of slightly less and more volume with the shape and atoms relaxed, at 0 K", "program": "our DFT code", "known_error": "In our tests of r²SCAN on three strongly magnetic metals, the net moment's fall with pressure was within 12% of the measured one in two of them, but three times too small in YFe₂, and in 29 crystals whose d ln m/d ln V was 1 or more, another meta-GGA found no magnetic order in half, and typically differed by a factor of two in the rest; none of those tests used our PAW files with 4f in the core."}, "notes": ["The remaining notes are on the crystal's structure and ground state.", "Pr is calculated as trivalent, with its 4f electrons held in the core, so their moment and levels are left out. Its PAW file is pslibrary's, regenerated with an added f projector that was set by agreement with VASP.", "r²SCAN puts the magnetic metals Cr, Fe and Co too low in energy beside many of their compounds, so one that has been made can seem unstable, most of all where that element is among its competing phases.", "r²SCAN can give a metal moments that are too large, or that the real one lacks, and can choose the wrong order."], "caution": "The crystal's structure or ground state is in some doubt; see the notes after the results.", "values": {"log_moment_slope_with_log_volume": 0.91, "hydrostatic_bulk_modulus_GPa": 101}, "structure": {"cell": {"a": 4.049, "c": 10.242}, "sites": [["Pr", "2a", 0, 0, 0], ["Co", "4d", 0, 0.5, 0.25], ["As", "4e", 0, 0, 0.3617]], "relaxed_in": "r²SCAN", "starting_structure": "a calculated one from the Materials Project"}, "ground_state": {"method": "r²SCAN", "program": "our DFT code", "energy_above_hull_meV_per_atom": 65, "magnetic_order_without_4f_moments": "ferromagnetic", "kind_of_order_is_decided_in_this_method": false}, "notes_on_the_results": {"notes": ["With 2% less and more volume (steps of 0.02 in ln V), and the shape and atoms relaxed, in the same magnetic order, the pressure changes by +2.16 and −1.87 GPa, which is a bulk modulus of 101 GPa. Each 1% of volume changes a by 0.15% and c by 0.69%.", "The integral of the spin density's size, which is 0.47 μB per atom, changes by −1.81% when squeezed and by +1.82% when stretched, so d ln m/d ln V is 0.91. The net moment changes by −0.046 and +0.049 μB per formula unit.", "The remaining notes are on the crystal's structure and ground state.", "Learned potentials relaxed some other structures of this formula and put them higher, and DFT didn't calculate them, so one may still be lower.", "The magnetic order is undecided, since the lowest states are too close to rank with confidence."]}, "run_times": {"this_property": ["Our DFT code, r²SCAN relaxation in a fixed cell, 7 runs (5 atoms, 1,125 k-points, spin-polarised): from 10 s (1 step) to 16 s (3 steps) on 16 vCPUs (AMD EPYC), summing to 88 s."]}}